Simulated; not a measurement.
{"formula": "La4GePSe2", "space_group": "P2/m", "property": "plasma frequency and Fermi velocity", "method": {"name": "r²SCAN+rVV10", "program": "The DFT code and BoltzTraP2 26.3.1", "known_error": "In our tests on 28 metals, its plasma frequencies missed the measured ones by 13% in the median and were mostly too high, most of all in the magnets Fe and FeSn, at 1.7 and 2.6 times the measured."}, "notes": ["BoltzTraP2 interpolated the bands from 660 irreducible k-points. The sums over the Fermi surface are at 300 K, without spin–orbit coupling. The plasma frequency is Drude's, unscreened. All electrons are taken to have one mean free path λ, which isn't calculated. Correlations that make electrons heavier are left out."], "values": {"plasma_frequency_eV": 3.26, "rms_fermi_velocity_1e5_m_per_s": 6.57, "resistivity_times_mean_free_path_1e-16_ohm_m2": 30.4, "lowest_plasma_frequency_eV": 3.22, "highest_plasma_frequency_eV": 3.3, "resistivity_times_mean_free_path_along_best_axis_1e-16_ohm_m2": 29.7, "resistivity_times_mean_free_path_along_worst_axis_1e-16_ohm_m2": 31.5}, "structure": {"cell": {"a": 7.492, "b": 4.331, "c": 7.529, "beta": 109.44}, "sites": [["La", "2m", 0.2558, 0, 0.7641], ["La", "2n", 0.2478, 0.5, 0.239], ["Ge", "1a", 0, 0, 0], ["P", "1e", 0.5, 0.5, 0], ["Se", "1f", 0, 0.5, 0.5], ["Se", "1g", 0.5, 0, 0.5]], "relaxed_in": "r²SCAN+rVV10", "starting_structure": "a calculated one from the Alexandria database"}, "ground_state": {"method": "r²SCAN+rVV10", "program": "dft", "energy_above_hull_meV_per_atom": 0, "magnetic_order": "none"}, "notes_on_the_results": {"notes": ["The plasma frequency is 3.30 eV along b, 3.27 along a and 3.22 normal to the ab plane, with a root mean square of 3.26. On their own k-mesh, these sums have 0.27 states per eV and atom at the Fermi level.", "The resistivity times λ is 29.7 × 10⁻¹⁶ Ω m² along b, 30.2 at 15° from the normal to the bc plane and 31.5 at 15° from c, with a harmonic mean of 30.4."]}, "run_times": {"this_property": ["r²SCAN+rVV10 single point with band energies, 5 runs (8 atoms, 224 k-points): from 13 s (bands at 100 k-points) to 24 s (bands at 660 k-points) on 16 vCPUs (AMD EPYC), summing to 88 s.", "BoltzTraP2, band interpolation and Boltzmann transport, 3 runs (8 atoms): from 4 s (2 bands, 100 irreducible k-points) to 4 s (2 bands, 660 irreducible k-points) on 4 vCPUs (AMD EPYC), summing to 12 s.", "Together these used 24 vCPU-minutes."]}}